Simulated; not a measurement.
{"material": "amorphous SiO₂/largely crystalline HfO₂ with an oxide layer of 75% V and 25% Ta", "family": "dipole layers between amorphous silica and largely crystalline hafnia", "design": {"dopant": "Ta", "codopant": "V", "share": 75}, "added_cations_1e14_per_cm2": {"Ta": 1.81, "V": 5.44}, "method": "Learned potentials made this structure. NEP89 quenched the two films, and PET-MAD relaxed them, and then, with every mass set to 25 u, melted the middle of the stack at 5000 K, held it at 3200 K for 4.5 ps, cooled it to 1400 K in 9 ps and then to 100 K, and relaxed it. r²SCAN at 500 eV (PAW, Γ point, dipole correction) then relaxed it for up to 12 steps, towards 0.12 eV/Å. Atoms tagged 0 stayed where the potentials put them, and those tagged 2 moved as one body. The undoped stacks' and crystalline oxides' values were calculated beforehand in the DFT code, with the same PAW files. A threshold shift is the vacuum step of a blank, which is the same stack with a layer of HfO₂, less this stack's.", "check_against_measurements": "This method missed its check: for six elements, differences between mean shifts were 0.32 V off, where 0.25 was allowed and predicting no change gives 0.44. That supports a large change's direction, and not its size. The other quantities are unchecked. No measured shift was compared for V.", "limits": "There is no silicon channel, gate metal or fixed charge, and the layer was put at the interface by hand. The potentials have no explicit long-range electrostatics. PET-MAD's energies favour large dipoles more than r²SCAN's do, so it probably exaggerates differences between layers. The slab's free faces can set its gap. The melt's height is fixed by an assumed volume for each oxide, which the added thickness mostly repeats.", "note": "This is one small glass. Its step scatters from glass to glass by 0.6 to 1.2 V, depending on the layer, so only the mean of many is a prediction. A state's shares are as the DFT code divides it among the atoms, and another division would give other shares.", "zero_of_the_shifts": "The blank only adds HfO₂ to HfO₂, which should shift nothing, yet its vacuum step lies 0.26 ± 0.05 V from that of the stack with no layer, for an unknown cause. So the zero of these shifts is unsure by about that much, and those from the blank were mostly more negative than the measured ones.", "threshold_shift_of_all_cells_V": {"mean": -0.383, "standard_error": 0.068, "cells": 124, "mean_from_the_stack_with_no_layer": -0.123}, "r2SCAN": {"vacuum_step_hafnia_less_silica_eV": -0.526, "slab_gap_eV": 2.228, "highest_filled_state_shares": {"Si": 0.0, "O": 0.96, "Hf": 0.04, "V": 0.0, "Ta": 0.0}, "lowest_empty_state_shares": {"Si": 0.01, "O": 0.26, "Hf": 0.0, "V": 0.71, "Ta": 0.02}, "threshold_shift_V": -1.079, "largest_force_left_eV_per_angstrom": 0.988, "dopants": {"Ta": {"effective_coordination_number": 3.75, "oxygen_bond_angstrom": 1.855, "share_of_its_oxygens_on_Si": 0.29, "share_of_its_oxygens_on_Hf": 0.14}, "V": {"effective_coordination_number": 3.58, "oxygen_bond_angstrom": 1.697, "share_of_its_oxygens_on_Si": 0.19, "share_of_its_oxygens_on_Hf": 0.33}}, "Si_O_Si_bridges": 45, "oxygens_on_one_Si": 6, "O_O_bonds": 0}, "structure_from_the_learned_potentials": {"cell_angstrom": [10.5, 10.5, 30.0], "elements": "Si Si O O Si O O Si O Si Si Si O O O O Si Si O O O O Si O O O O O Si O Si O O O O O Si O Si O Si O O O O O O O O O Si O Si Si Si Si O Si O O O O O Si Si O O O O O O Si O Hf O Hf O O O O O O O O O Hf O Hf Hf O O O O O O Hf Hf O Hf Hf O O O O O O Hf Hf O Hf Hf Hf O O Hf O Hf O O Hf O Hf O O Hf Hf O Hf O O O O O O Hf O O O O Hf O Hf O O O V O O V O V Ta O O O O O O O O V O O V O Ta O O O V O O", "tags": "0110000100011010001011010101101001010110101110000001011100011110110101012221211111212112122112121111211222211121222122222222121122211122112211111111111111111111111111111111", "positions_angstrom": [[4.136, 7.156, 6.353], [7.186, 1.582, 13.78], [8.353, 4.355, 11.395], [8.192, 3.64, 8.672], [0.783, 10.255, 6.005], [3.46, 0.611, 9.038], [5.888, 6.121, 8.572], [3.902, 6.412, 11.513], [10.328, 5.417, 7.95], [1.398, 2.364, 6.499], [1.23, 7.497, 5.924], [6.766, 9.805, 11.909], [7.491, 0.109, 13.126], [1.045, 3.868, 6.075], [2.695, 2.617, 10.315], [9.166, 0.664, 8.87], [3.33, 0.616, 7.43], [4.938, 7.411, 8.969], [6.933, 4.823, 13.614], [4.761, 0.127, 6.891], [5.981, 2.182, 12.806], [8.849, 6.991, 12.181], [5.347, 4.935, 7.55], [3.036, 0.06, 11.634], [4.253, 4.158, 8.459], [5.552, 8.916, 12.598], [7.31, 9.97, 7.106], [1.282, 6.614, 9.969], [9.148, 8.033, 10.958], [4.71, 5.647, 6.234], [8.548, 3.271, 10.205], [0.608, 2.029, 7.88], [0.932, 1.259, 5.37], [1.038, 0.603, 10.083], [3.703, 7.352, 7.912], [3.426, 5.064, 10.778], [5.804, 9.42, 7.175], [5.2, 3.008, 10.505], [9.889, 6.435, 13.33], [8.168, 1.87, 6.725], [10.489, 1.505, 9.272], [9.794, 10.191, 6.602], [2.252, 1.772, 18.823], [7.596, 2.052, 10.645], [2.804, 7.668, 11.799], [0.265, 6.257, 5.481], [1.03, 7.616, 7.554], [5.348, 8.243, 6.107], [2.071, 10.156, 7.024], [5.714, 8.797, 8.678], [7.937, 3.423, 7.098], [10.076, 2.752, 10.21], [8.584, 0.428, 7.349], [2.588, 0.969, 10.351], [3.849, 3.711, 9.974], [1.244, 7.351, 11.418], [6.418, 3.913, 6.921], [10.377, 4.962, 6.388], [2.784, 7.264, 5.497], [4.832, 7.285, 10.549], [0.176, 8.577, 11.344], [9.936, 7.345, 14.647], [9.49, 4.94, 13.727], [0.256, 6.779, 8.719], [6.107, 1.908, 11.204], [7.884, 9.044, 11.019], [2.973, 2.084, 6.8], [9.399, 7.425, 9.446], [0.846, 8.879, 5.154], [0.835, 6.345, 12.603], [8.918, 4.305, 6.143], [8.294, 4.139, 13.026], [3.548, 0.338, 24.782], [10.168, 7.335, 23.318], [6.034, 2.086, 23.018], [8.404, 5.642, 20.681], [6.032, 5.585, 23.025], [4.618, 7.268, 21.048], [2.77, 5.622, 15.822], [1.832, 5.712, 19.145], [4.365, 7.406, 17.621], [5.352, 6.288, 15.403], [0.783, 9.084, 23.026], [7.302, 2.159, 19.06], [0.78, 5.586, 23.031], [0.737, 7.388, 19.595], [1.449, 7.997, 16.591], [2.255, 2.086, 24.41], [5.898, 0.455, 19.455], [8.796, 3.834, 24.787], [8.757, 2.091, 22.822], [9.921, 9.071, 19.241], [9.911, 0.295, 21.181], [3.51, 2.093, 22.826], [7.43, 0.22, 20.701], [10.168, 3.835, 23.315], [3.328, 2.087, 20.722], [9.831, 5.71, 19.224], [5.958, 3.87, 19.409], [0.539, 4.068, 19.39], [6.033, 9.084, 23.023], [4.892, 9.214, 19.369], [9.911, 7.35, 21.196], [3.508, 9.083, 22.829], [3.546, 3.835, 24.784], [8.754, 5.584, 22.83], [2.254, 5.584, 24.415], [3.331, 9.101, 20.705], [7.322, 7.427, 20.839], [8.549, 9.004, 20.724], [2.254, 9.084, 24.413], [0.677, 0.243, 19.486], [8.796, 0.338, 24.777], [8.795, 7.335, 24.788], [7.503, 9.084, 24.411], [6.719, 1.625, 15.291], [10.171, 0.336, 23.31], [6.355, 3.834, 24.836], [3.505, 5.584, 22.828], [7.505, 2.086, 24.407], [3.545, 7.334, 24.783], [4.921, 0.336, 23.312], [6.358, 0.337, 24.836], [1.105, 3.834, 24.842], [3.232, 5.543, 20.691], [7.503, 5.584, 24.413], [4.56, 5.395, 19.218], [8.62, 2.121, 20.688], [1.108, 0.336, 24.836], [1.105, 7.337, 24.846], [6.355, 7.336, 24.839], [5.86, 0.318, 10.988], [4.662, 0.401, 21.212], [2.14, 0.377, 20.925], [4.917, 3.835, 23.311], [8.757, 9.081, 22.828], [2.763, 1.973, 15.894], [2.125, 7.353, 21.048], [0.783, 2.087, 23.023], [4.918, 7.333, 23.312], [10.148, 2.113, 19.402], [5.688, 7.188, 19.226], [7.375, 3.83, 20.916], [6.16, 3.55, 17.305], [2.704, 2.588, 13.284], [3.689, 2.224, 14.45], [4.219, 0.486, 14.09], [4.743, 2.09, 19.26], [0.139, 8.672, 15.599], [4.52, 6.006, 12.913], [7.523, 9.291, 16.984], [3.84, 9.511, 13.083], [8.425, 2.591, 13.464], [0.586, 0.68, 17.292], [0.786, 9.688, 14.564], [1.94, 9.053, 19.188], [4.627, 3.805, 21.189], [0.826, 3.482, 17.397], [7.303, 8.422, 18.464], [8.655, 2.733, 16.785], [5.348, 5.194, 14.233], [6.643, 8.659, 15.835], [9.221, 9.348, 16.415], [1.6, 2.002, 17.247], [9.866, 3.918, 21.15], [3.249, 7.259, 16.151], [4.654, 3.682, 14.751], [3.387, 8.344, 14.45], [2.085, 3.741, 20.709], [7.18, 2.227, 17.016], [7.045, 5.607, 19.124], [6.729, 0.329, 17.51]]}, "structure_after_r2SCAN": {"cell_angstrom": [10.5, 10.5, 30.0], "elements": "Si Si O O Si O O Si O Si Si Si O O O O Si Si O O O O Si O O O O O Si O Si O O O O O Si O Si O Si O O O O O O O O O Si O Si Si Si Si O Si O O O O O Si Si O O O O O O Si O Hf O Hf O O O O O O O O O Hf O Hf Hf O O O O O O Hf Hf O Hf Hf O O O O O O Hf Hf O Hf Hf Hf O O Hf O Hf O O Hf O Hf O O Hf Hf O Hf O O O O O O Hf O O O O Hf O Hf O O O V O O V O V Ta O O O O O O O O V O O V O Ta O O O V O O", "tags": "0110000100011010001011010101101001010110101110000001011100011110110101012221211111212112122112121111211222211121222122222222121122211122112211111111111111111111111111111111", "positions_angstrom": [[4.136, 7.156, 6.353], [7.28, 1.655, 13.714], [8.447, 4.46, 11.324], [8.192, 3.64, 8.672], [0.783, 10.255, 6.005], [3.46, 0.611, 9.038], [5.888, 6.121, 8.572], [3.95, 6.479, 11.568], [10.328, 5.417, 7.95], [1.398, 2.364, 6.499], [1.23, 7.497, 5.924], [6.829, 9.882, 11.85], [7.601, 0.208, 13.018], [1.045, 3.868, 6.075], [2.72, 2.659, 10.295], [9.166, 0.664, 8.87], [3.33, 0.616, 7.43], [4.938, 7.411, 8.969], [6.871, 4.825, 13.401], [4.761, 0.127, 6.891], [6.007, 2.229, 12.807], [8.87, 7.085, 12.145], [5.347, 4.935, 7.55], [3.07, 0.131, 11.632], [4.253, 4.158, 8.459], [5.635, 8.974, 12.53], [7.31, 9.97, 7.106], [1.264, 6.58, 9.977], [9.179, 8.1, 10.908], [4.71, 5.647, 6.234], [8.594, 3.321, 10.195], [0.608, 2.029, 7.88], [0.932, 1.259, 5.37], [1.054, 0.632, 10.087], [3.703, 7.352, 7.912], [3.502, 5.102, 10.849], [5.804, 9.42, 7.175], [5.235, 3.068, 10.503], [9.877, 6.525, 13.312], [8.168, 1.87, 6.725], [10.489, 1.508, 9.272], [9.794, 10.191, 6.602], [2.35, 1.998, 18.591], [7.638, 2.13, 10.682], [2.819, 7.722, 11.754], [0.265, 6.257, 5.481], [1.03, 7.616, 7.554], [5.348, 8.243, 6.107], [2.071, 10.156, 7.024], [5.714, 8.797, 8.678], [7.937, 3.423, 7.098], [10.108, 2.775, 10.188], [8.584, 0.428, 7.349], [2.602, 1.017, 10.344], [3.876, 3.764, 10.0], [1.266, 7.386, 11.398], [6.418, 3.913, 6.921], [10.377, 4.962, 6.388], [2.784, 7.264, 5.497], [4.869, 7.302, 10.548], [0.213, 8.624, 11.272], [9.845, 7.425, 14.637], [9.464, 5.037, 13.7], [0.256, 6.779, 8.719], [6.139, 1.975, 11.202], [7.933, 9.125, 10.938], [2.973, 2.084, 6.8], [9.408, 7.455, 9.407], [0.846, 8.879, 5.154], [0.846, 6.458, 12.643], [8.918, 4.305, 6.143], [8.307, 4.228, 12.95], [3.631, 0.618, 24.57], [10.251, 7.616, 23.106], [6.117, 2.367, 22.806], [8.511, 5.932, 20.433], [6.114, 5.866, 22.813], [4.71, 7.523, 20.837], [3.07, 5.883, 15.513], [1.936, 5.988, 18.883], [4.296, 7.711, 17.384], [5.914, 6.267, 15.459], [0.866, 9.364, 22.814], [7.411, 2.374, 18.877], [0.863, 5.867, 22.819], [0.833, 7.672, 19.282], [1.178, 7.972, 16.717], [2.338, 2.367, 24.198], [5.987, 0.72, 19.319], [8.879, 4.115, 24.575], [8.84, 2.372, 22.61], [9.988, 9.366, 18.99], [10.032, 0.586, 20.967], [3.593, 2.374, 22.614], [7.542, 0.486, 20.533], [10.25, 4.116, 23.103], [3.402, 2.36, 20.514], [9.918, 5.979, 18.971], [6.041, 4.124, 19.217], [0.637, 4.349, 19.145], [6.116, 9.365, 22.811], [5.06, 9.446, 19.171], [10.005, 7.624, 20.958], [3.591, 9.364, 22.617], [3.629, 4.116, 24.572], [8.837, 5.865, 22.618], [2.337, 5.865, 24.203], [3.445, 9.355, 20.482], [7.437, 7.826, 20.348], [8.722, 9.316, 20.569], [2.336, 9.365, 24.201], [0.781, 0.517, 19.269], [8.879, 0.619, 24.565], [8.878, 7.616, 24.576], [7.586, 9.365, 24.199], [6.842, 1.695, 15.23], [10.254, 0.617, 23.098], [6.438, 4.115, 24.624], [3.588, 5.865, 22.616], [7.588, 2.367, 24.195], [3.628, 7.615, 24.571], [5.004, 0.617, 23.1], [6.44, 0.618, 24.624], [1.188, 4.115, 24.63], [3.325, 5.829, 20.464], [7.586, 5.865, 24.201], [4.644, 5.652, 18.966], [8.731, 2.404, 20.486], [1.191, 0.617, 24.624], [1.188, 7.618, 24.634], [6.438, 7.617, 24.627], [5.899, 0.394, 10.945], [4.741, 0.658, 21.008], [2.236, 0.65, 20.717], [5.0, 4.116, 23.099], [8.84, 9.362, 22.616], [2.863, 2.069, 15.711], [2.206, 7.635, 20.766], [0.866, 2.368, 22.811], [5.0, 7.614, 23.1], [10.256, 2.396, 19.199], [5.774, 7.409, 18.932], [7.481, 4.094, 20.701], [6.304, 3.753, 17.128], [3.001, 2.784, 13.152], [3.915, 2.352, 14.352], [4.363, 0.582, 14.009], [4.832, 2.347, 19.068], [-0.007, 8.77, 15.571], [4.555, 6.245, 13.01], [7.314, 9.516, 16.49], [3.943, 9.612, 13.044], [8.489, 2.679, 13.367], [0.633, 0.901, 17.093], [0.839, 9.653, 14.556], [2.059, 9.357, 18.949], [4.713, 4.095, 20.971], [0.949, 3.725, 17.152], [7.095, 8.243, 17.568], [8.784, 2.93, 16.604], [5.43, 5.32, 14.28], [6.382, 9.284, 15.234], [9.069, 9.65, 16.055], [1.675, 2.212, 17.026], [9.968, 4.226, 20.914], [3.028, 7.531, 16.099], [4.818, 3.768, 14.855], [3.369, 8.548, 14.453], [2.179, 4.013, 20.451], [7.318, 2.418, 16.901], [7.132, 5.827, 18.928], [6.831, 0.475, 17.427]]}, "run_times": ["melt and quench of 2 cells with the learned potential PET-MAD, 64 runs (172 atoms): 4,335 to 5,712 s each on 4 vCPUs (AMD EPYC).", "r²SCAN relaxation, 128 runs (172 atoms): 114 to 1,247 s each on 16 vCPUs (AMD EPYC, Intel Xeon).", "HSE06 single point, 4 runs (172 atoms): 740 to 2,369 s each on 16 vCPUs (AMD EPYC, Intel Xeon)."]}